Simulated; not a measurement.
{"formula": "C2H3BF4LiN", "space_group": "P2_1/c", "property": "orbital make-up of the electronic states", "method": {"name": "r²SCAN+rVV10, with Löwdin's projections of the states", "program": "our DFT code", "known_error": "In our tests on 61 crystals, our DFT code and VASP agreed within 0.05 eV on a centre and 1 point on a share nine times in ten, but another choice of orbitals often changes a share by 10 to 60% of itself, and typically moves a centre by 0.1 eV, or by 0.3 for an early metal's d and 0.7 for a metal's p."}, "notes": ["Our DFT code projects the states on free atoms' orbitals, made orthogonal by Löwdin's method, and our own script averages over energy, so counts and shares are approximate.", "A shell's centre is the mean energy of the middle 80% of its filled states, over all its element's atoms, and its marks are the means around their 10% and 90% points. Its count includes its share of the bonds, so a formally empty shell has one too.", "Energies are from the valence-band top, and states are counted down to −12 eV. A shell may have gaps between its marks, so its centre is a mean and needn't be a level. Weight in a distant band can pull a mark far out, and the centre too.", "The shares of the highest filled and the lowest empty state are means over any states that are degenerate with them. Those within 0.3 eV can differ, since a flatter band nearby can outweigh that state.", "The rest of the states lies in shells that aren't named, such as most elements' outer s, or in no orbital, as between the atoms. Most metals' empty p shells aren't projected on, so their neighbours' counts and shares take in part of that weight.", "The remaining notes are on the crystal's structure and ground state.", "The gap in r²SCAN+rVV10 is typically 20 to 30% too narrow, by our tests."], "caution": "Some of these results are doubtful; see the notes after them.", "values": {"filled_shells": {"B 2p": {"electrons_per_atom": 0.8, "centre_eV": -5.04, "lower_mark_eV": -5.3, "upper_mark_eV": -4.0}, "C 2p": {"electrons_per_atom": 3.0, "centre_eV": -2.91, "lower_mark_eV": -7.6, "upper_mark_eV": -0.2}, "N 2p": {"electrons_per_atom": 3.6, "centre_eV": -1.05, "lower_mark_eV": -2.9, "upper_mark_eV": -0.1}, "H 1s": {"electrons_per_atom": 0.7, "centre_eV": -4.31, "lower_mark_eV": -11.7, "upper_mark_eV": -0.4}, "F 2p": {"electrons_per_atom": 5.6, "centre_eV": -2.76, "lower_mark_eV": -5.6, "upper_mark_eV": -1.1}}, "shares_within_0.3_eV_of_the_valence_band_top_percent": {"N 2p": 50, "C 2p": 36, "H 1s": 10, "F 2p": 3, "the rest": 1}, "shares_within_0.3_eV_of_the_conduction_band_bottom_percent": {"C 2p": 42, "N 2p": 32, "H 1s": 14, "B 2p": 1, "the rest": 11}, "shares_of_the_highest_filled_state_percent": {"N 2p": 51, "C 2p": 37, "H 1s": 10, "F 2p": 2, "the rest": 1}, "shares_of_the_lowest_empty_state_percent": {"C 2p": 38, "N 2p": 28, "H 1s": 16, "the rest": 17}}, "structure": {"cell": {"a": 7.588, "b": 8.522, "c": 8.064, "beta": 97.06}, "sites": [["Li", "4e", 0.0885, 0.1116, 0.2662], ["B", "4e", 0.2011, 0.0812, 0.6426], ["C", "4e", 0.2857, 0.6139, 0.5453], ["C", "4e", 0.3851, 0.7255, 0.4606], ["N", "4e", 0.2071, 0.5246, 0.6143], ["H", "4e", 0.2946, 0.7011, 0.8788], ["H", "4e", 0.4738, 0.6631, 0.3867], ["H", "4e", 0.4648, 0.7012, 0.0518], ["F", "4e", 0.067, 0.1885, 0.6739], ["F", "4e", 0.1385, 0.5712, 0.1724], ["F", "4e", 0.2283, 0.0928, 0.4735], ["F", "4e", 0.3562, 0.1111, 0.7444]], "relaxed_in": "r²SCAN+rVV10", "starting_structure": "a measured one from the Crystallography Open Database"}, "ground_state": {"method": "r²SCAN+rVV10", "program": "our DFT code", "energy_above_hull_meV_per_atom": 178, "magnetic_order": "none"}, "notes_on_the_results": {"notes": ["What a shell has below the lowest energy that is counted, as in the 2s bands of N, O and F, is left out, so its count can be short. That limit may run through a band here, so the marks and centres of H 1s may depend on it.", "The remaining notes are on the crystal's structure and ground state.", "Its volume ends 9% smaller than in the measured structure from which it began. The calculation leaves out thermal and zero-point expansion."]}, "run_times": {"this_property": ["Our DFT code, r²SCAN+rVV10 single point with density of states (48 atoms, 36 k-points, 392-point k-mesh for the density of states): 59 s on 16 vCPUs (AMD EPYC)."]}}